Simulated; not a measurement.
{"film": "organosilicate glass (SiCOH) with two methyl groups to three Si", "guest": "Tl", "method": "Plane-wave PAW DFT in our DFT code, at Γ, in fixed periodic cells with one added atom of the guest. Many starts were proposed by a learned potential, and r²SCAN found every structure here, with a cutoff of 330 eV, coarse grids and a held total spin. Energies are single points at those structures, with a free spin and the program's search for lower electronic states, in r²SCAN, r²SCAN+rVV10 and PBEsol at 570 eV, and in HSE06 and DD-PBE0 at 510 eV. (The cutoffs are smooth, and the program's warnings quote their upper ends, 10% higher.) Another method may prefer another site, spin or path than r²SCAN's. DD-PBE0 is PBE0 with 1/ε∞ of exact exchange, here 0.48. A full shell with a wide gap was tested for a magnetic state only in r²SCAN. There is no spin–orbit coupling, and no thermal or zero-point term. A cell's highest filled and lowest empty Kohn–Sham levels are given where they lie at the guest, shifted for its images, which can put them outside the gap.", "cells": "The film is modelled by 5 periodic cells, with no surface, which were chosen from 12 for a low energy and a wide gap. Each was built from chosen groups, with no dangling bond, by Wooten, Winer and Weaire's bond switching on our own rough springs, at a chosen 1.45 g/cm³, so its chemistry is assumed, and a deposited film has more defects. The learned potential PET-MAD-S 1.6 then relaxed each, with or without a brief anneal, and kept whichever of 50 or more local disturbances lowered it, and r²SCAN+rVV10 relaxed it to zero stress. This record uses 4 of them.", "check_against_measurements": "We found no measured energy of solution or charge level to check these against. Ten ions' bonds in silica, two silicate glasses and As₂Se₃ were a mean of 3.7% from those in X-ray absorption, and mostly too long, which missed our mark of 3%. The measured ions have compensating charges nearby, which these lack, and six are in a glass of another composition.", "known_errors": "Cells scatter by a median 0.14 eV, and in 10 trials another seed's first search moved the stablest energy by a mean of 0.15 eV (each about 6% of a typical one), and at worst by 0.65 eV. In cells four times as large, 9 energies at charge +1 moved by a mean of 0.02 eV (about 1%), 16 at +2 by 0.10 eV (2%), and 10 at higher charges by 0.25 eV (5%), and at worst by 0.53 eV. About a tenth of charged sites have a potential that is centred away from the guest, and can be further off. VASP's r²SCAN, at the same structures, differed from 21 energies of solution by a mean of 0.04 eV (1.5%). A search twice as hard found a site over 0.1 eV lower for 16 of 81 charges, and ended that much higher for 3. Real films have rarer and deeper sites, and other defects, than a few small cells do, and their density may differ.", "film_alone": {"atoms_in_a_cell": {"Si": 27, "C": 18, "O": 45, "H": 54}, "density_g_per_cm3": 1.6, "r²SCAN_permittivity_at_Γ_as_a_median_of_three_cells": {"static": 3.08, "optical": 2.09}, "gap_at_Γ_eV": {"r²SCAN": 6.3, "r²SCAN+rVV10": 6.16, "PBEsol": 5.66, "HSE06": 7.13, "DD-PBE0": 9.95}}, "definitions": "An energy of solution is that of moving one atom from its own crystal (hcp Tl, relaxed in each semilocal method on a dense mesh), or from the vacuum, to the lowest site found in a cell. Any electrons go to or from the middle of that method's gap. A real contact sets another Fermi level, and each eV higher adds the charge × 1 eV, so a negative energy needn't mean that the metal dissolves. A charge is the whole cell's, and needn't be the guest's oxidation state. Its images are corrected by Kumagai and Oba's scheme. Charges from 0 to +2 were tried. A learned potential relaxed over 100 starts in a cell, in its voids and its bonds, and at each charge r²SCAN relaxed the lowest few and some others. The guest replaces no atom, so a slow reaction with the film could end lower. A charge has values only if r²SCAN leaves no loose electron, hole or spin in the film in at least half of the cells, though the film's own bonds may take up or give a pair of electrons. A level under 0 or over the gap lies in a band. Two of the film's atoms count as bonded up to 0.33 Å over their covalent radii's sum, unless both are Si, Ge, B or P and they share two or more N, O or C neighbours. A bond is listed as broken or made only if their distance also changes by over 0.5 Å, and a metal's contacts with metals, Si or Ge aren't listed.", "stablest_charge_at_mid-gap": {"r²SCAN": "+1", "r²SCAN+rVV10": "+1", "PBEsol": "+1", "HSE06": "+1", "DD-PBE0": "+1"}, "its_mean_energy_of_solution_eV": {"from_its_crystal": {"r²SCAN": 0.28, "r²SCAN+rVV10": 0.14, "PBEsol": 0.51}, "from_the_free_atom": {"r²SCAN": -1.8, "r²SCAN+rVV10": -2.22, "PBEsol": -1.88, "HSE06": -1.77, "DD-PBE0": -2.05}}, "references'_moments_μB": {"the_free_atom": 1.0}, "mean_charge_levels_over_the_valence_edge_eV": {"r²SCAN": {"+2/+1": -1.14, "+1/0": 4.68}, "r²SCAN+rVV10": {"+2/+1": -1.15, "+1/0": 4.72}, "PBEsol": {"+2/+1": -1.44, "+1/0": 4.44}, "HSE06": {"+2/+1": -0.46, "+1/0": 5.33}, "DD-PBE0": {"+2/+1": 1.18, "+1/0": 7.04}}, "methods_agree_on": {"the_stablest_charge": true, "the_sign_from_its_crystal": true, "the_sign_from_the_free_atom": true}, "by_charge": {"0": {"mean_from_its_crystal_eV": {"r²SCAN": 1.81, "r²SCAN+rVV10": 1.77, "PBEsol": 2.12}, "mean_from_the_free_atom_eV": {"r²SCAN": -0.27, "r²SCAN+rVV10": -0.58, "PBEsol": -0.27, "HSE06": -0.01, "DD-PBE0": 0.01}, "r²SCAN_lowest_sites": {"cell 1": {"from_its_crystal_eV": 1.88, "film's_bonds_changed": "none", "neighbours_Å": "none (the nearest is H at 2.80)", "guest's_Bader_charge_e": 0.15, "cell's_moment_μB": 1.0, "guest's_Hirshfeld_moment_μB": 0.62, "atoms_within_3.6_Å_of_the_guest_xyz": "H -2.15 1.75 -0.34; H -1.86 0.93 -1.89; H 1.94 1.60 -1.33; H 0.99 2.85 -0.50; O 0.96 -2.29 1.82; H 0.44 0.29 3.15; H 1.95 -1.98 -1.59; C -2.52 1.62 -1.36; H -1.99 -0.99 2.44; O -0.11 -3.35 -0.30; C 1.98 2.61 -0.91; H -2.16 -1.93 -1.95"}, "cell 2": {"from_its_crystal_eV": 1.71, "film's_bonds_changed": "none", "neighbours_Å": "none (the nearest is H at 2.90)", "guest's_Bader_charge_e": 0.14, "cell's_moment_μB": 1.0, "guest's_Hirshfeld_moment_μB": 0.66, "highest_filled_level": {"over_the_film's_valence_edge_eV": 5.34, "share_on_the_guest": 0.56}, "atoms_within_3.6_Å_of_the_guest_xyz": "H -1.45 -1.35 -2.12; O 0.81 0.71 2.84; O -1.80 2.47 -0.03; H 0.16 -1.88 -2.61; O 2.06 -1.43 2.13; H -1.15 -3.14 0.60; C -0.84 -1.64 -2.98"}, "cell 3": {"from_its_crystal_eV": 1.84, "film's_bonds_changed": "none", "neighbours_Å": "none (the nearest is O at 2.94)", "guest's_Bader_charge_e": 0.14, "cell's_moment_μB": 1.0, "guest's_Hirshfeld_moment_μB": 0.65, "highest_filled_level": {"over_the_film's_valence_edge_eV": 4.95, "share_on_the_guest": 0.51}, "atoms_within_3.6_Å_of_the_guest_xyz": "O -0.32 2.87 -0.51; H 1.58 2.13 1.65; H 3.11 0.21 -0.18; H 1.48 -1.90 -2.10; H 1.50 -2.67 0.92; O -1.27 -0.88 -2.81; H 0.38 -3.04 -1.33; H 0.01 2.35 2.45; O -1.17 1.71 -2.70; H -3.16 -0.94 1.05"}, "cell 4": {"from_its_crystal_eV": 1.81, "film's_bonds_changed": "none", "neighbours_Å": "none (the nearest is H at 3.10)", "guest's_Bader_charge_e": 0.1, "cell's_moment_μB": 1.0, "guest's_Hirshfeld_moment_μB": 0.73, "highest_filled_level": {"over_the_film's_valence_edge_eV": 4.44, "share_on_the_guest": 0.6}, "lowest_empty_level": {"over_the_film's_valence_edge_eV": 5.11, "share_on_the_guest": 0.53}, "atoms_within_3.6_Å_of_the_guest_xyz": "H 0.33 0.34 3.06; H 3.05 -0.80 0.76; H -3.16 -0.15 -0.76; H 2.86 0.87 1.34; H 0.94 2.42 -2.20; H 2.89 -0.75 -1.94"}}}, "+1": {"mean_from_its_crystal_eV": {"r²SCAN": 0.28, "r²SCAN+rVV10": 0.14, "PBEsol": 0.51}, "mean_from_the_free_atom_eV": {"r²SCAN": -1.8, "r²SCAN+rVV10": -2.22, "PBEsol": -1.88, "HSE06": -1.77, "DD-PBE0": -2.05}, "r²SCAN_lowest_sites": {"cell 1": {"from_its_crystal_eV": 0.3, "charge_correction_in_that_eV": 0.5, "film's_bonds_changed": "none", "neighbours_Å": "none (the nearest is H at 2.69)", "guest's_Bader_charge_e": 0.86, "cell's_moment_μB": 0, "atoms_within_3.6_Å_of_the_guest_xyz": "H -0.07 1.63 2.14; O -1.58 -1.31 -1.83; H 2.67 0.13 1.27; O 0.94 -1.54 -2.36; O 2.55 0.27 -1.48; O -2.21 2.01 -0.61; O 0.15 3.02 -0.70; O 0.17 -1.80 2.69; H 1.71 0.49 2.72; C 2.43 -0.20 2.28; O -3.35 -0.30 -0.24; O 1.88 -2.71 0.93; H -1.78 1.42 2.58; Si 1.76 -1.93 2.37; C -0.87 1.99 2.80; Si -0.54 -1.82 -3.00"}, "cell 2": {"from_its_crystal_eV": 0.24, "charge_correction_in_that_eV": 0.5, "film's_bonds_changed": "none", "neighbours_Å": "none (the nearest is H at 2.76)", "guest's_Bader_charge_e": 0.89, "cell's_moment_μB": 0, "lowest_empty_level": {"over_the_film's_valence_edge_eV": 4.12, "share_on_the_guest": 0.57}, "atoms_within_3.6_Å_of_the_guest_xyz": "H 0.45 2.63 0.70; O -0.39 -0.45 2.81; O 2.46 -1.65 0.55; O -3.00 1.34 0.08; O -1.64 1.70 2.28; O 1.25 0.83 -3.05; O 3.06 -0.39 -1.64; C 1.15 3.03 1.44; O 0.74 -2.68 2.25"}, "cell 3": {"from_its_crystal_eV": 0.32, "charge_correction_in_that_eV": 0.5, "film's_bonds_changed": "none", "neighbours_Å": "none (the nearest is O at 2.79)", "guest's_Bader_charge_e": 0.86, "cell's_moment_μB": 0, "lowest_empty_level": {"over_the_film's_valence_edge_eV": 4.67, "share_on_the_guest": 0.5}, "atoms_within_3.6_Å_of_the_guest_xyz": "O 0.16 -1.29 2.47; H 0.29 1.65 -2.27; O -2.56 0.47 -1.41; O 0.66 -2.88 0.54; O 2.20 2.07 0.18; O -1.64 2.36 1.10; O 2.78 0.13 -1.42; H 2.65 -0.65 1.64; H -2.89 -0.63 1.53; O -1.47 0.64 3.01; H -2.74 -1.99 0.40; C -0.50 1.60 -3.02; Si 3.35 0.96 -0.11; O 0.16 3.55 -0.41"}, "cell 4": {"from_its_crystal_eV": 0.26, "charge_correction_in_that_eV": 0.5, "film's_bonds_changed": "none", "neighbours_Å": "none (the nearest is O at 2.82)", "guest's_Bader_charge_e": 0.87, "cell's_moment_μB": 0, "atoms_within_3.6_Å_of_the_guest_xyz": "O 0.26 -0.31 -2.79; O 1.75 1.52 1.63; O -1.36 2.59 0.15; O -1.29 -2.07 -1.69; O -1.13 -2.65 0.82; H -2.98 -0.02 0.62; H 2.96 -1.10 0.35; O 0.59 3.25 -1.39; Si -0.62 -1.67 -3.13"}}}, "+2": {"mean_from_its_crystal_eV": {"r²SCAN": 4.57, "r²SCAN+rVV10": 4.37, "PBEsol": 4.78}, "mean_from_the_free_atom_eV": {"r²SCAN": 2.49, "r²SCAN+rVV10": 2.02, "PBEsol": 2.4, "HSE06": 2.26, "DD-PBE0": 1.74}, "r²SCAN_lowest_sites": {"cell 1": {"from_its_crystal_eV": 4.82, "charge_correction_in_that_eV": 1.91, "film's_bonds_changed": {"broken": {"C–H": 1}, "made": {"O–H": 1}}, "neighbours_Å": "none (the nearest is H at 2.66)", "guest's_Bader_charge_e": 0.84, "cell's_moment_μB": 1.0, "guest's_Hirshfeld_moment_μB": 0.11, "highest_filled_level": {"over_the_film's_valence_edge_eV": -1.17, "share_on_the_guest": 0.14}, "lowest_empty_level": {"over_the_film's_valence_edge_eV": 1.4, "share_on_the_guest": 0.15}, "atoms_within_3.6_Å_of_the_guest_xyz": "H -0.25 1.31 2.30; O 2.31 -0.06 -1.57; O -0.16 2.72 -0.81; C 2.13 -0.59 1.91; O -1.67 -2.03 -1.53; O -2.51 1.70 -0.73; O 0.72 -1.88 -2.45; H 2.92 -0.40 1.19; H 1.95 0.22 2.60; O -0.15 -2.08 2.54; H -2.00 1.02 2.44; O 2.36 2.37 -0.55; C -1.17 1.64 2.78; H -1.02 -3.25 -0.61; Si 1.43 -2.26 2.21; O 1.52 -3.13 0.81"}, "cell 2": {"from_its_crystal_eV": 4.6, "charge_correction_in_that_eV": 1.75, "film's_bonds_changed": {"broken": {"Si–C": 1}, "made": {"Si–O": 1}}, "neighbours_Å": "none (the nearest is O at 2.79)", "guest's_Bader_charge_e": 0.89, "cell's_moment_μB": 1.0, "lowest_empty_level": {"over_the_film's_valence_edge_eV": 3.16, "share_on_the_guest": 0.59}, "atoms_within_3.6_Å_of_the_guest_xyz": "O -2.40 1.30 0.56; O -0.46 -0.40 -2.93; O -0.99 1.45 2.70; H 1.20 2.59 1.59; O 1.82 0.78 -2.64; O 0.23 -0.74 3.24; O 2.95 -1.53 1.08; Si 0.38 0.92 -3.37; O -0.32 2.22 -2.71; H -2.17 -2.47 -1.35"}, "cell 3": {"from_its_crystal_eV": 4.5, "charge_correction_in_that_eV": 1.69, "film's_bonds_changed": {"broken": {"Si–C": 1}, "made": {"Si–O": 1}}, "neighbours_Å": "C 2.78", "guest's_Bader_charge_e": 0.84, "cell's_moment_μB": 1.0, "guest's_Hirshfeld_moment_μB": 0.16, "highest_filled_level": {"over_the_film's_valence_edge_eV": -1.11, "share_on_the_guest": 0.19}, "lowest_empty_level": {"over_the_film's_valence_edge_eV": 1.64, "share_on_the_guest": 0.22}, "atoms_within_3.6_Å_of_the_guest_xyz": "C 1.14 -2.50 0.43; O -1.74 -1.00 -2.12; H 0.29 2.74 1.11; O -2.97 -0.14 -0.02; O -1.88 -0.46 2.28; H 2.13 -2.18 0.14; H 0.54 -3.04 -0.29; H 0.90 -2.56 1.49; H -1.48 2.62 1.26; O 1.06 1.64 -2.69; O -1.15 2.67 -1.83; C -0.65 3.26 0.96; Si -3.15 -1.12 -1.31"}, "cell 4": {"from_its_crystal_eV": 4.37, "charge_correction_in_that_eV": 1.58, "film's_bonds_changed": "none", "neighbours_Å": "none (the nearest is O at 2.79)", "guest's_Bader_charge_e": 0.87, "cell's_moment_μB": 1.0, "atoms_within_3.6_Å_of_the_guest_xyz": "O 0.24 -0.30 -2.77; O 1.73 1.57 1.63; O -1.32 -2.05 -1.68; O -1.41 2.62 0.14; O -1.16 -2.63 0.83; H -3.03 0.00 0.49; H 2.93 -1.07 0.36; Si -0.66 -1.63 -3.12; O 0.56 3.26 -1.38"}}}}, "notes_on_the_results": {"doubts": ["At charge +2 in cell 2, in r²SCAN, r²SCAN+rVV10, PBEsol, HSE06 and DD-PBE0, much of the spin lies in the film, away from the guest.", "At charge +2 in cell 4, in r²SCAN, r²SCAN+rVV10, PBEsol, HSE06 and DD-PBE0, a hole lies in the film, or in a new bond between its anions."]}, "run_times": ["the guest's starting places, by geometry alone, 4 runs: 21 to 22 s each on 4 vCPUs (Intel Xeon).", "relaxations with a learned potential, and not DFT, 24 runs (145 atoms): 6 to 38 s each on one shared H100.", "relaxations at each charge, in r²SCAN at the searches' cutoff, in our DFT code, 4 runs (145 atoms): 1,287 to 2,819 s each on 8 vCPUs (AMD EPYC, AMD EPYC 9755, Intel Xeon).", "single points in r²SCAN, then r²SCAN+rVV10, then PBEsol, with the search for lower states, in our DFT code, 16 runs (144 to 145 atoms): 49 to 636 s each on 8 vCPUs (AMD EPYC, Intel Xeon).", "single points in HSE06, then DD-PBE0, with the search for lower states, in our DFT code, 4 runs (144 atoms): 18 to 22 s each on one H200.", "single points in HSE06, then DD-PBE0, with the search for lower states, in our DFT code, 12 runs (145 atoms): 15 to 45 s each on one H100.", "relaxations of the film with the guest taken out, in r²SCAN at the searches' cutoff, in our DFT code, 4 runs (144 atoms): 160 to 1,591 s each on 4 vCPUs (AMD EPYC, AMD EPYC 9755, Intel Xeon).", "single points in r²SCAN, with the search for lower states, in our DFT code (144 atoms): 57 s on 8 vCPUs (AMD EPYC 9755).", "the free atom in r²SCAN, in our DFT code (1 atoms): 1,729 s on 8 vCPUs (Intel Xeon).", "the free atom in r²SCAN+rVV10, in our DFT code (1 atoms): 663 s on 8 vCPUs (AMD EPYC).", "the free atom in PBEsol, in our DFT code (1 atoms): 1,357 s on 8 vCPUs (Intel Xeon).", "the free atom in HSE06, in our DFT code (1 atoms): 475 s on 8 vCPUs (Intel Xeon).", "the free atom in DD-PBE0, in our DFT code (1 atoms): 707 s on 8 vCPUs (Intel Xeon).", "the guest's own crystal, relaxed in r²SCAN, in our DFT code (2 atoms): 27 s on 8 vCPUs (AMD EPYC).", "the guest's own crystal, relaxed in r²SCAN+rVV10, in our DFT code (2 atoms): 35 s on 8 vCPUs (Intel Xeon).", "the guest's own crystal, relaxed in PBEsol, in our DFT code (2 atoms): 21 s on 8 vCPUs (Intel Xeon)."]}